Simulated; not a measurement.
{"formula": "HfMo2O8", "space_group": "P-31c", "property": "refractive index and optical absorption", "method": {"name": "r²SCAN+rVV10 by independent particles, moved to HSE06's gap, without excitons, local fields, phonons or spin–orbit coupling", "program": "dft", "known_error": "In our tests on 54 crystals with direct gaps over 1.2 eV, it missed the refractive index measured below the gap by 3% on average, while Abbe numbers were about a quarter too high, and absorption near the edge was often only half the measured."}, "notes": ["Local fields would lower the index and the absorption most for light polarised perpendicular to its layers. In our tests on four layered semiconductors, that index less the one within the layers was 0.2 to 0.6 too high, so a large birefringence may be half the real one, and a small one many times too small or of the wrong sign.", "The onsets share the error of HSE06's gap. In our tests on 35 oxides of early transition metals to which it gave over 4 eV, HSE06's gap was always wider than the measured one, mostly an edge of absorption, by 1.0 eV on average.", "The remaining notes are on the crystal's structure and ground state.", "A real form can lie above another if it is made at high pressure or temperature. DFT can also misrank two forms, as r²SCAN puts rutile above anatase, and hcp Co above bcc.", "In a wide-gap oxide of Ti, V, Nb, Ta, Mo or W, the gap in r²SCAN+rVV10 is typically 0 to 15% below the measured edge of absorption, by our tests."], "caution": "Some of these results are doubtful; see the notes after them.", "structure": {"cell": {"a": 10.069, "c": 11.401}, "sites": [["Hf", "2b", 0, 0, 0], ["Hf", "4f", "1/3", "2/3", 0.0296], ["Mo", "12i", 0.0166, 0.3429, 0.6529], ["O", "12i", 0.0052, 0.1693, 0.1047], ["O", "12i", 0.0514, 0.3643, 0.8001], ["O", "12i", 0.1634, 0.4966, 0.1307], ["O", "12i", 0.1618, 0.5008, 0.5721]], "relaxed_in": "r²SCAN+rVV10", "starting_structure": "a calculated one from the Materials Project"}, "values": {"refractive_index_at_long_wavelengths": 2.04, "electronic_permittivity": 4.14, "refractive_index_at_589_nm": 2.09, "refractive_index_at_589_nm_by_polarisation": {"across c": 2.07, "along c": 2.13}, "birefringence_at_long_wavelengths": 0.052, "birefringence_at_589_nm": 0.056, "abbe_number": 26, "onset_of_direct_absorption_at_1_per_μm_eV": 4.77, "onset_above_band_gap_eV": 0.1, "onset_of_direct_absorption_at_10_per_μm_eV": 5.11, "direct_absorption_at_589_nm_per_μm": 0, "efficiency_of_an_ideal_solar_cell_0.5_μm_thick_by_direct_absorption_percent": 0.0}, "ground_state": {"method": "r²SCAN+rVV10", "program": "dft", "energy_above_hull_meV_per_atom": 22, "magnetic_order": "none"}, "notes_on_the_results": {"notes": ["Every transition is moved up by 1.03 eV, which makes the least direct gap 4.75 eV, as in HSE06. The band gap in HSE06 is 4.67 eV, and without phonons nothing is absorbed between the two.", "The transition across r²SCAN+rVV10's least direct gap, at Γ, is weak: its Kane energy 2|p|²/m is 0.64 eV, as a mean over polarisations (0.00 across c and 1.9 along c). Several states lie at each end, and the Kane energy is summed over those at one end. The first transition at that point whose mean Kane energy is 1 eV or more lies 0.56 eV higher.", "Some polarisation reaches 1 per μm at 4.75 eV, and at 4.86 eV all of them do, a spread of 0.10 eV. By axis, it is first reached at 4.86 eV across c and 4.75 eV along c.", "Up to 12 eV, the mean ε₂, smoothed, has peaks of 9.1 at 6.1 eV and 4.7 at 7.7 eV.", "Spin–orbit coupling, which is left out, narrows the least direct gap by 0.07 eV, and may move the onsets by as much.", "The remaining notes are on the crystal's structure and ground state.", "The crystal lies 22 meV per atom above another structure of this formula, one from the Materials Project in space group C2/c."]}, "run_times": {"this_property": ["HSE06 single point with band energies (66 atoms, 2×2×2 k-mesh, bands at 1 k-point): 44 s on 32 vCPUs (AMD EPYC).", "r²SCAN+rVV10 single point with independent-particle optics, 2 runs (66 atoms, 3×3×3 k-mesh): 74 s (1 k-point for the optics, 207 empty bands) and 38 min (297 empty bands) on 16 vCPUs (AMD EPYC).", "Together these used 11 vCPU-hours."]}}